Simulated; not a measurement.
{"formula": "Na3Al(BO3)2", "space_group": "P-3m1", "property": "relaxed structure and formation energy", "method": {"name": "r²SCAN", "program": "dft", "known_error": "On oxides and halides in our tests, it missed measured formation enthalpies by 0.07 eV per atom and volumes by 1% on average. Its competing phases and elements may have used any of our builds. Put on one zero, their energies agreed within 0.13 meV per atom in nine of ten, but about one magnetic run in fifty ended in another state."}, "notes": ["A learned potential took the relaxation's first steps, and DFT finished it. No distortion of lower symmetry was looked for, except any that an order of spins or orbitals brings, so the crystal may be unstable against one.", "The hull is built from a list of measured and predicted phases of these elements, in the same method. Most of those were relaxed by a learned potential and then loosely by DFT, which in a few left the potential's cell as it was.", "A label such as Na1 counts that element's sites, in the structure's order.", "The formation energy is relative to bcc Na, fcc Al, α-rhombohedral B and O₂ molecules.", "Our list of phases has no other structure of this formula, so none was compared.", "The gap in r²SCAN is typically 20 to 30% too narrow, by our tests."], "values": {"formation_energy_eV_per_atom": -2.51, "energy_above_hull_meV_per_atom": 52, "cohesive_energy_eV_per_atom": 5.53, "band_gap_eV": 3.51, "gap_is_direct": true, "least_direct_gap_eV": 3.51, "density_g_per_cm3": 2.8, "volume_Å3_per_atom": 10.55, "magnetic_order": "none", "dimensions_of_bonding": 3, "is_polar": false, "nearest_neighbours_Å": {"B–O": 1.37, "Al–O": 1.92, "Na–O": 2.31}, "neighbours": {"Na1": "6 O at 2.31 Å", "Na2": "9 O (6 at 2.51 and 3 at 2.92 Å)", "Al": "6 O at 1.92 Å [AlO₆ octahedron, angles 87 to 93°]", "B": "3 O at 1.37 Å", "O": "1 B at 1.37 Å, 1 Al at 1.92 Å (B–O–Al 142°) and 4 Na (1 at 2.31, 2 at 2.51 and 1 at 2.92 Å)"}, "shortest_distances_of_other_pairs_Å": {"Na–B": 2.57, "Na–Al": 2.92, "Na–Na": 3.26}, "lowest_mixture_of_other_formulas": [{"formula": "NaBO2", "space_group": "R-3c", "share_of_atoms": 0.667, "formation_energy_eV_per_atom": -2.435, "structure_is_from": "the Materials Project"}, {"formula": "NaAlO2", "space_group": "Pna2_1", "share_of_atoms": 0.333, "formation_energy_eV_per_atom": -2.814, "structure_is_from": "the Materials Project"}], "energy_above_that_mixture_meV_per_atom": 52}, "structure": {"cell": {"a": 5.003, "c": 5.838}, "sites": [["Na", "1a", 0, 0, 0], ["Na", "2d", "1/3", "2/3", 0.2597], ["Al", "1b", 0, 0, 0.5], ["B", "2d", "1/3", "2/3", 0.6992], ["O", "6i", 0.175, 0.825, 0.7005]], "relaxed_in": "r²SCAN", "before_relaxation": {"source": "a calculated one from the Alexandria database", "space_group": "P-3m1", "cell": {"a": 5.051, "c": 5.958}, "sites": [["Na", "1a", 0, 0, 0], ["Na", "2d", "1/3", "2/3", 0.2614], ["Al", "1b", 0, 0, 0.5], ["B", "2d", "1/3", "2/3", 0.6974], ["O", "6i", 0.1752, 0.8248, 0.699]]}}, "notes_on_the_results": {"notes": ["Through its 6 O, Na1 shares faces with 2 Al, edges with 6 Na, and corners with 6 Na (Na–O–Na 167°) and 6 B. Through its 9 O, Na2 shares faces with 3 Na, 3 Al and 1 B, edges with 3 Na and 3 B, and corners with 9 Na. Through its 6 O, Al shares faces with 8 Na, and corners with 6 B. Through its 3 O, B shares a face with 1 Na, edges with 3 Na, and corners with 3 Na and 3 Al.", "No moments survive from a start with parallel spins.", "The band gap is direct, at Γ."]}, "run_times": {"relaxation_and_ground_state": ["The learned potential PET-MAD, first guess at the structure, which DFT may not use (12 atoms): 8 s on 4 vCPUs (AMD EPYC).", "r²SCAN single point, 2 runs (12 atoms): 13 s (448 k-points) and 14 s (100 k-points, spin-polarised) on 4 vCPUs (Intel Xeon).", "r²SCAN relaxation (12 atoms, 100 k-points, 6 steps): 13 s on 4 vCPUs (Intel Xeon).", "r²SCAN single point with band energies, 2 runs (12 atoms, 100 k-points): 7 s (bands at 4 k-points) and 15 s (bands at 78 k-points) on 4 vCPUs (Intel Xeon).", "Together these used 4.7 vCPU-minutes."]}}